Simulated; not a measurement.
{"formula": "BaIn(BF4)F2", "space_group": "P1", "property": "band gap", "method": {"name": "HSE06, without phonons or spin–orbit coupling, but for the values that name the coupling", "program": "dft", "known_error": "In our tests on ten ionic halides to which it gave 4 to 6 eV, HSE06 was 1.1 to 2.6 eV narrower than the measured band gap."}, "notes": ["Coordinates of k are in the reciprocal axes of the conventional cell."], "caution": "The crystal's structure or ground state is in some doubt; see the notes after the results.", "structure": {"cell": {"a": 4.511, "b": 4.8, "c": 7.401, "alpha": 70.74, "beta": 73.52, "gamma": 90.17}, "sites": [["Ba", "1a", 0, 0, 0], ["In", "1a", 0.63, 0.7345, 0.6176], ["B", "1a", 0.2752, 0.3627, 0.2911], ["F", "1a", 0.1318, 0.5813, 0.8339], ["F", "1a", 0.2669, 0.202, 0.4864], ["F", "1a", 0.3943, 0.6591, 0.2364], ["F", "1a", 0.4608, 0.2396, 0.1544], ["F", "1a", 0.589, 1.0221, 0.8134], ["F", "1a", 0.9752, 0.361, 0.2693]], "relaxed_in": "r²SCAN", "starting_structure": "a calculated one from the Alexandria database"}, "values": {"band_gap_eV": 4.51, "gap_type": "indirect", "valence_top_at": "zone-boundary point k = (0.5, −0.5, 0)", "conduction_bottom_at": "zone-boundary point k = (0, 0, 0.5)", "least_direct_gap_eV": 5.07, "least_direct_gap_at": "zone-boundary point k = (0.5, 0, 0.5)", "band_gap_with_spin_orbit_eV": 4.49}, "ground_state": {"method": "r²SCAN", "program": "dft", "energy_above_hull_meV_per_atom": 52, "band_gap_eV": 3.95, "magnetic_order": "none"}, "notes_on_the_results": {"notes": ["The gap with spin–orbit coupling is HSE06's, less the 0.02 eV that the coupling takes from the gap in r²SCAN on this structure.", "The remaining notes are on the crystal's structure and ground state.", "The crystal's relaxation moved far from the starting structure."]}, "run_times": {"this_property": ["HSE06 single point with band energies (9 atoms, 48 k-points, bands at 5 k-points): 21 s on 16 vCPUs (AMD EPYC).", "r²SCAN+SOC single point with band energies (9 atoms, 72 k-points, with a search for the band edges over many further k-points): 57 s on 16 vCPUs (Intel Xeon).", "Together these used 21 vCPU-minutes.", "Of these, the runs added for a study of the band edges with spin–orbit coupling (methods run: r²SCAN+SOC) used 15 vCPU-minutes.", "A calculation may also rest on runs that weren't added for it."]}}